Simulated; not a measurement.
{"formula": "As2O5", "space_group": "P2_12_12_1", "property": "effective masses", "method": {"name": "r²SCAN without spin–orbit coupling or phonons, as the bare bands' conductivity masses, averaged over each edge's carriers at 300 K", "program": "The DFT code and BoltzTraP2 26.3.1", "known_error": "We have no test on bands as narrow as its holes', whose masses depend strongly on the functional, and whose real carriers often hop as small polarons, while in our tests the electrons' masses of 12 semiconductors were 8% off HSE06's."}, "notes": ["A carrier's mass is the harmonic mean over directions.", "The distance to the next band is the least at one k-point, among the states within 0.1 eV of the edge.", "The remaining notes are on the crystal's structure and ground state.", "The gap in r²SCAN is typically 20 to 30% too narrow, by our tests."], "structure": {"cell": {"a": 4.643, "b": 8.49, "c": 8.692}, "sites": [["As", "4a", 0.1156, 0.0326, 0.284], ["As", "4a", 0.1221, 0.6528, 0.902], ["O", "4a", 0.0492, 0.0049, 0.4748], ["O", "4a", 0.0965, 0.3161, 0.5408], ["O", "4a", 0.1392, 0.1088, 0.7538], ["O", "4a", 0.1755, 0.52, 0.3306], ["O", "4a", 0.2109, 0.2233, 0.2525]], "relaxed_in": "r²SCAN", "starting_structure": "a measured one from the Crystallography Open Database"}, "values": {"electron_mass_mₑ": 0.42, "electron_masses_by_direction_mₑ": {"along a": 0.38, "along c": 0.43, "along b": 0.45}, "electron_density_of_states_mass_mₑ": 0.41, "effective_density_of_conduction_states_at_300_K_per_cm3": 6.7e+18, "conduction_bottom_at": "Γ", "distance_to_the_next_conduction_band_eV": 1.89, "hole_mass_mₑ": 7.3, "hole_masses_by_direction_mₑ": {"along a": 3.3, "along c": 18, "along b": 21}, "hole_density_of_states_mass_mₑ": 8.6, "effective_density_of_valence_states_at_300_K_per_cm3": 6.3e+20, "valence_top_at": "Γ", "distance_to_the_next_valence_band_eV": 0.0}, "ground_state": {"method": "r²SCAN", "program": "dft", "energy_above_hull_meV_per_atom": 0, "magnetic_order": "none"}, "run_times": {"this_property": ["r²SCAN single point with band energies, 6 runs (28 atoms, 45 k-points): from 15 s (bands at 27 k-points) to 57 s (bands at 320 k-points) on 16 vCPUs (AMD EPYC), summing to 3.1 min.", "BoltzTraP2, band interpolation and Boltzmann transport (28 atoms, 5 bands, 273 irreducible k-points): 8 s on 4 vCPUs (Intel Xeon).", "Together these used 51 vCPU-minutes."]}}